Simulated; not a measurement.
{"reaction": "BCl2(OtBu) → BCl2(OH) + Me2C=CH2", "what": "Loss of an alkene from OtBu in (tert-butoxy)dichloroborane, in the gas", "ligands": {"OtBu": "tert-butoxo", "OH": "hydroxo"}, "about": "Each species is calculated as one uncharged molecule in vacuum, in its lowest form found, whatever its form in a real solid, liquid or vapour. Molecules are chosen to fill series, and some have never been made.", "series": ["Loss of an alkene from OtBu in MCl2(OtBu), in the gas", "Loss of an alkene from X in BCl2X, in the gas", "Loss of an alkene from OtBu in B(OtBu)Z2, in the gas"], "method": {"program": "The DFT code, in Gaussian basis sets, with all electrons and scalar relativity (X2C).", "structures": "Shapes, conformers and spins were searched with the learned potential OrbMol-v2. The lowest few of each spin were then relaxed in PBE0-D3(BJ), which also gave the harmonic vibrations. That used x2c-TZVPPall on C and H, and the energies' basis on other atoms.", "energies": "Single points on those structures, each with a search for lower electronic states, in x2c-TZVPPall (quadruple zeta from K on) with added diffuse functions, and with no counterpoise correction. Open shells are unrestricted, and so is a singlet where that lowers it. Each species has the spin that is lowest in ωB97M-V, which is the main method. ωB97M(2) is a double hybrid.", "CCSD(T)": "On restricted Hartree–Fock orbitals, in x2c-TZVPPall, plus MP2's change on going to x2c-QZVPPall with added diffuse functions. Hf to Hg instead have cc-pwCVTZ-PP and cc-pwCVQZ-PP, with core potentials. The valence is correlated, with any shells just under it, and the rest is frozen. It isn't extrapolated to a complete basis.", "thermal_terms": "An ideal gas at 1 bar, of rigid rotors with PBE0-D3(BJ)'s unscaled harmonic vibrations. The entropy of modes under about 100 cm⁻¹ is damped by Grimme's formula. Only one conformer counts, so entropies and free energies of floppy molecules are rough. All the methods share these terms, and the spin–orbit shift.", "charges_and_bond_orders": "Intrinsic charges and spin populations come from the DFT code's own form of intrinsic atomic orbitals, and bond orders are Wiberg–Mayer indices in similar orbitals.", "spin_orbit_coupling": "Only degenerate radicals' first-order lowering is counted, from their PBE0 orbitals, or for a free atom from the DFT code's built-in PBE atom."}, "check_against_measurements": "This kind of step is unchecked, as the check had no such case. On 16 measured enthalpies of reductive elimination (of H2, CH4, SiH4 or a halogen, mostly from groups 13 and 14), ωB97M-V is off by a mean of 11 kJ/mol (3.7%), and passes the marks that were set beforehand.", "check_of_the_search": "Of 139 random reactions that were searched again, with 2.5 times the effort and other random starts, 0 of 263 species and 2 of 32 saddles came out over 4 kJ/mol lower. The largest fall in a barrier was 41 kJ/mol (13%). The reaction enthalpies moved by a mean of 0.1 kJ/mol (0.04%). That leaves out 1 whose repeat hadn't ended.", "products_less_reactants": {"enthalpy_at_298_K_kJ_per_mol": {"ωB97M-V": 61.4, "PBE0-D3(BJ)": 63.9, "r²SCAN-D4": 61.1, "ωB97M(2)": 63.2, "CCSD(T)": 59.1}, "agreement": "The 5 values agree on its sign. They span 5 kJ/mol, or 8% of ωB97M-V's.", "its_parts_kJ_per_mol": {"ωB97M-V electronic energy": 69.9, "spin–orbit shift": 0.0, "PBE0-D3(BJ) zero-point energy": -10.2, "heating to 298 K": 1.7}, "PBE0-D3(BJ)_entropy_at_298_K_J_per_mol_K": 182, "ωB97M-V_Gibbs_energy_at_1_bar_kJ_per_mol": {"298 K": 7, "500 K": -31, "700 K": -69}, "D3(BJ)_dispersion's_part_of_PBE0's_value_kJ_per_mol": 14.1}, "barrier": {"path": "One step, in the reactant's spin, in which a hydrogen moves from the alkyl group's second carbon to the ligand's donor atom, whose bond to that group breaks. No other mechanism was searched, and one may be faster.", "search": "It's the lowest found in 24 tries with the learned potential OrbMol-v2, refined in PBE0-D3(BJ). It was followed downhill to both sides in PBE0-D3(BJ) too.", "check_against_measurements": "This kind of step is unchecked, as the check had no such case. A check on 9 measured activation energies (of β-hydride elimination from alkyls of B, Al and Ga, and of the decay of SiH4, Si2H6 and GeH4) missed its marks, as only 5 gave a saddle in PBE0. With ωB97M-V added for such saddles, 9 of the same cases give one, and ωB97M-V is off by a mean of 10 kJ/mol (6.3%), and most on Si2H6, whose saddle lies under its products. Its changes between like molecules are 83% off, and too few are clear for a verdict.", "from_the_separate_reactants_to_the_saddle_without_tunnelling": {"enthalpy_at_298_K_kJ_per_mol": {"ωB97M-V": 193.0, "PBE0-D3(BJ)": 186.5, "r²SCAN-D4": 170.3, "ωB97M(2)": 199.2, "CCSD(T)": 205.9}, "agreement": "The 5 values agree on its sign. They span 36 kJ/mol, or 18% of ωB97M-V's.", "its_parts_kJ_per_mol": {"ωB97M-V electronic energy": 211.0, "spin–orbit shift": 0.0, "PBE0-D3(BJ) zero-point energy": -20.3, "heating to 298 K": 2.4}, "PBE0-D3(BJ)_entropy_at_298_K_J_per_mol_K": 28, "ωB97M-V_Gibbs_energy_at_1_bar_kJ_per_mol": {"298 K": 185, "500 K": 180, "700 K": 177}, "D3(BJ)_dispersion's_part_of_PBE0's_value_kJ_per_mol": 1.5}, "saddle_in_PBE0-D3(BJ)": {"imaginary_wavenumber_cm⁻¹": 845, "breaking": [{"bond": "C–H", "length_Å": 1.212, "order": 0.56}, {"bond": "O–C", "length_Å": 2.358, "order": 0.15}], "forming": [{"bond": "O–H", "length_Å": 1.507, "order": 0.19}], "moving_hydrogen's_intrinsic_charge_e": 0.33, "centre's_intrinsic_charge_e": 0.33, "atoms_Å": "B 0.000 0.000 0.000; Cl -0.159 0.941 -1.511; Cl 0.288 0.999 1.487; C 2.179 -2.183 1.719; C 1.001 -2.978 1.330; C 0.964 -3.659 0.100; C -0.104 -3.100 2.298; O -0.060 -1.284 0.079; H 2.863 -2.026 0.888; H 2.704 -2.747 2.500; H 1.878 -1.227 2.148; H 0.456 -2.643 -0.320; H 0.229 -4.449 -0.015; H 1.903 -3.794 -0.427; H -0.270 -2.167 2.832; H -1.024 -3.430 1.819; H 0.194 -3.865 3.028"}}, "rates": {"method": "Transition-state theory for this one path, with no tunnelling or recrossing. It's capped where the step or its reverse would outrun the collisions of hard spheres 5 Å across. It's the forward rate alone, in the high-pressure limit, so a small molecule at a reactor's pressure can be far slower, and a surface far faster. The rates aren't checked against measurements, and an error of 10 kJ/mol changes one 8-fold at 300 °C. The methods share their entropies, whose error can be tenfold too, and isn't in the spread.", "200 °C": {"log10_of_the_rate_per_s": {"ωB97M-V": -7.0, "PBE0-D3(BJ)": -6.3, "r²SCAN-D4": -4.5, "ωB97M(2)": -7.7, "CCSD(T)": -8.4}, "spread_across_methods_in_powers_of_ten": 3.9, "in_ωB97M-V": {"set_by": "the saddle", "ΔH_kJ_per_mol": 193, "log10_of_the_prefactor_of_exp(−ΔH/RT)_per_s": 14.4}}, "300 °C": {"log10_of_the_rate_per_s": {"ωB97M-V": -3.2, "PBE0-D3(BJ)": -2.6, "r²SCAN-D4": -1.2, "ωB97M(2)": -3.8, "CCSD(T)": -4.4}, "spread_across_methods_in_powers_of_ten": 3.2, "in_ωB97M-V": {"set_by": "the saddle", "ΔH_kJ_per_mol": 194, "log10_of_the_prefactor_of_exp(−ΔH/RT)_per_s": 14.4}}, "400 °C": {"log10_of_the_rate_per_s": {"ωB97M-V": -0.6, "PBE0-D3(BJ)": -0.1, "r²SCAN-D4": 1.2, "ωB97M(2)": -1.1, "CCSD(T)": -1.6}, "spread_across_methods_in_powers_of_ten": 2.8, "in_ωB97M-V": {"set_by": "the saddle", "ΔH_kJ_per_mol": 194, "log10_of_the_prefactor_of_exp(−ΔH/RT)_per_s": 14.4}}}, "species": [{"species": "BCl2(OtBu)", "name": "(tert-butoxy)dichloroborane", "formula": "C4H9BCl2O", "spin": "singlet", "starts_relaxed": {"by the learned potential": 32, "by DFT, until clearly higher": 1}, "in_PBE0-D3(BJ)": {"bonds_to_the_centre": [{"ligand": "Cl", "count": 2, "distances_Å": {"B–Cl": 1.768}, "bond_order": 1.11, "relaxed_force_constant_N_per_m": 314, "ligand's_intrinsic_charge_e": -0.12}, {"ligand": "OtBu", "count": 1, "distances_Å": {"B–O": 1.324}, "bond_order": 1.24, "relaxed_force_constant_N_per_m": 700, "ligand's_intrinsic_charge_e": -0.11}], "angles_degrees": {"Cl–B–Cl": [117], "Cl–B–O": [117, 126]}, "centre's_charge_e": {"intrinsic": 0.34, "Bader": 2.18}, "dipole_moment_D": 3.06, "highest_filled_level_eV": -8.6, "orbital_gap_eV": 8.29, "zero_point_energy_kJ_per_mol": 350.5, "entropy_at_298_K_J_per_mol_K": 404, "strongest_harmonic_infrared_bands_[cm⁻¹,km/mol]": [[943, 390], [1210, 156], [1396, 100], [1425, 611], [3145, 53]], "atoms_Å": "B 0.000 0.000 0.000; Cl 1.261 0.243 -1.215; Cl -1.225 1.258 0.139; C 2.112 -1.841 1.395; C 0.708 -2.234 0.972; C 0.701 -3.033 -0.318; C 0.015 -3.005 2.080; O -0.103 -1.042 0.812; H 2.629 -1.294 0.608; H 2.688 -2.739 1.621; H 2.078 -1.222 2.292; H 1.202 -2.498 -1.124; H -0.324 -3.251 -0.622; H 1.219 -3.980 -0.162; H -0.017 -2.411 2.994; H -1.008 -3.248 1.791; H 0.550 -3.933 2.285"}}, {"species": "BCl2(OH)", "name": "dichloro(hydroxy)borane", "formula": "HBCl2O", "spin": "singlet", "starts_relaxed": {"by the learned potential": 24, "by DFT, until clearly higher": 3}, "in_PBE0-D3(BJ)": {"bonds_to_the_centre": [{"ligand": "Cl", "count": 1, "distances_Å": {"B–Cl": 1.745}, "bond_order": 1.16, "relaxed_force_constant_N_per_m": 361, "ligand's_intrinsic_charge_e": -0.09}, {"ligand": "Cl", "count": 1, "distances_Å": {"B–Cl": 1.761}, "bond_order": 1.14, "relaxed_force_constant_N_per_m": 332, "ligand's_intrinsic_charge_e": -0.12}, {"ligand": "OH", "count": 1, "distances_Å": {"B–O": 1.341}, "bond_order": 1.2, "relaxed_force_constant_N_per_m": 681, "ligand's_intrinsic_charge_e": -0.16}], "angles_degrees": {"Cl–B–Cl": [120], "Cl–B–O": [119, 121]}, "centre's_charge_e": {"intrinsic": 0.37, "Bader": 2.19}, "dipole_moment_D": 1.74, "highest_filled_level_eV": -9.11, "orbital_gap_eV": 8.61, "zero_point_energy_kJ_per_mol": 57.0, "entropy_at_298_K_J_per_mol_K": 296, "strongest_harmonic_infrared_bands_[cm⁻¹,km/mol]": [[583, 114], [866, 240], [1131, 384], [1378, 293], [3886, 105]], "atoms_Å": "B 0.000 0.000 0.000; Cl 0.398 -1.693 -0.143; Cl -0.412 0.927 -1.440; O 0.016 0.567 1.215; H -0.214 1.499 1.204"}}, {"species": "Me2C=CH2", "name": "isobutene", "formula": "C4H8", "smiles": "C=C(C)C", "spin": "singlet"}], "run_times": ["search over shapes, conformers and spins, with the learned potential OrbMol-v2, 3 runs (5 to 17 atoms): 16 to 104 s each on 4 vCPUs (AMD EPYC, Intel Xeon).", "PBE0-D3(BJ) relaxations and vibrations, in the DFT code (17 atoms): 166 s on 8 vCPUs (AMD EPYC).", "single points in four functionals, with PBE0's charges and bond orders, in the DFT code, 2 runs (17 atoms): 80 to 103 s each on 8 vCPUs (AMD EPYC).", "PBE0-D3(BJ) relaxations and vibrations, in the DFT code, 2 runs (5 to 12 atoms): 16 to 49 s each on 4 vCPUs (AMD EPYC).", "single points in four functionals, with PBE0's charges and bond orders, in the DFT code, 2 runs (5 to 12 atoms): 24 to 53 s each on 4 vCPUs (AMD EPYC).", "CCSD(T) in a triple-zeta basis, and MP2 in a quadruple-zeta one, in the DFT code, 2 runs (17 atoms): 315 to 333 s each on 16 vCPUs (AMD EPYC).", "CCSD(T) in a triple-zeta basis, and MP2 in a quadruple-zeta one, in the DFT code, 2 runs (5 to 12 atoms): 8 to 16 s each on 8 vCPUs (AMD EPYC).", "search for the saddle point, with the learned potential OrbMol-v2 (17 atoms): 298 s on 4 vCPUs (AMD EPYC).", "PBE0-D3(BJ) saddle search and vibrations, in the DFT code (17 atoms): 372 s on 8 vCPUs (AMD EPYC)."]}